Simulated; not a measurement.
{"subject": "Segregation of F as an interstitial to the (113) twin boundary of TiSi2 (C54)", "series": ["Guests as interstitials at the (113) twin boundary of TiSi2 (C54), in which the guest changes", "F as an interstitial at the grain boundaries of TiSi2 (C54), in which the boundary changes"], "method": "Plane-wave PAW r²SCAN, at a cutoff of 570 eV, with no spin–orbit coupling, zero-point energy or entropy. The periodic cell has 144 sites and one guest for every 0.72 nm² of the boundary, 8.3 Å from its images. Its size is fixed, and its second boundary, whose atoms are held, is 14.3 Å away. The learned potential PET-MAD proposed forms at the boundary from 66 starts. r²SCAN relaxed 6 of those forms, mostly the likeliest to be lowest. The perfect crystal, in a cell of 96 sites, was searched likewise. Throughout, the perfect crystal included, the guest is an added atom. It may prefer another sort of site, which isn't compared here. A guest beside a vacancy wasn't tried, and a large one may lie lower there. Relaxations ran to 0.015 eV/Å, looser than the program's default, on 5 k-points with a Gaussian smearing of 0.25 eV. Each energy is a single point on 28 k-points, at a smearing of 0.15 eV, with a search for lower electronic states, extrapolated to no smearing. In those the program solves a few k-points and interpolates to the rest, which isn't its default, and the search's trials take a coarser mesh. The other cells' meshes are about as dense. The other methods are such single points on r²SCAN's lowest structures, scaled to their own volume of TiSi2: PBEsol (510 eV, lengths × 0.996) and RPBE (510 eV, lengths × 1.0114). Neighbours are an element's atoms up to 1.25 times as far as its nearest. A segregation energy is a form's energy less that of the guest's lowest form in the perfect crystal, so a negative one means that the boundary binds it. Whether the guest would dissolve or precipitate isn't tested.", "known_errors": "In our tests on 6 cases in conducting compounds, twice the area moved the lowest segregation energy by 0.03 eV on average (3% of the mean size, and at most 0.05 eV), and the change in the work of separation by 0.02 eV on average (2% of the mean size, and at most 0.03 eV). Harder searches on other potentials found a form over 0.05 eV lower, in the bulk or at the boundary, in 1 of 20 random cases, and on the faces in 1 of 20. The wider cells were of NiAl, RuAl and TiN, the searches were in those, ZrN and TaN, and neither had a silicide or an antisite. An added guest in a conducting compound has many forms. ", "lab_check": "Too few measurements could be compared to pass or fail our segregation energies in conducting compounds. Against the only one, a loosely measured free energy in NiAl, r²SCAN bound the guest too strongly, by 438% of the measured size.", "clean_boundary": {"method": "r²SCAN", "crystal": "C54", "disorientation_deg": 68.98, "energy_J_m2": 1.369, "excess_volume_A": 0.21, "work_of_separation_J_m2": 2.84, "roomiest_hole_radius_A": 2.13, "roomiest_hole_radius_in_the_bulk_A": 1.74, "repeat_in_coincidence_cells": 1, "found_by": "A search of 7,218 trials on interatomic potentials, ranked by the learned PET-MAD, varied the grains' slide, the boundary's number of atoms and its repeat, at the crystal's composition. r²SCAN relaxed the lowest candidates, and this is the lowest of those that ended soundly, or the simplest that ties with it. Another form lies within 3% of its energy."}, "in_the_perfect_crystal": [{"form": "interstitial", "r²SCAN": {"nearest_site_of_the_clean_cell_A": 1.02, "guest_to_neighbours_A": {"Si": [1.73], "Ti": [1.97, 2.13]}, "guest_Voronoi_volume_A3": 11.0, "largest_move_of_the_host_A": 0.84, "guest_Bader_charge_e": -0.95}}, {"form": "interstitial", "r²SCAN": {"nearest_site_of_the_clean_cell_A": 1.15, "guest_to_neighbours_A": {"Si": [1.77, 2.12], "Ti": [2.27, 2.3]}, "guest_Voronoi_volume_A3": 11.3, "largest_move_of_the_host_A": 0.8, "guest_Bader_charge_e": -0.98, "above_the_lowest_eV": 0.03}}], "at_the_boundary": [{"form": "interstitial, 0.3 Å from the plane", "such_places_per_nm2": 2.79, "r²SCAN": {"nearest_site_of_the_clean_cell_A": 1.65, "guest_to_neighbours_A": {"Ti": [1.97, 2.13, 2.17]}, "guest_Voronoi_volume_A3": 13.0, "largest_move_of_the_host_A": 1.25, "guest_Bader_charge_e": -0.83, "segregation_energy_eV": -2.58}}, {"form": "interstitial, 0.5 Å from the plane", "such_places_per_nm2": 2.79, "r²SCAN": {"nearest_site_of_the_clean_cell_A": 1.53, "guest_to_neighbours_A": {"Ti": [2.01, 2.12, 2.46], "Si": [2.24, 2.68, 2.79]}, "guest_Voronoi_volume_A3": 12.0, "largest_move_of_the_host_A": 0.72, "guest_Bader_charge_e": -0.86, "segregation_energy_eV": -2.18}}, {"form": "interstitial, 0.4 Å from the plane", "such_places_per_nm2": 2.79, "r²SCAN": {"nearest_site_of_the_clean_cell_A": 1.79, "guest_to_neighbours_A": {"Ti": [1.98, 2.03, 2.26], "Si": [2.58, 2.64, 2.72, 2.77, 2.8, 3.03, 3.22]}, "guest_Voronoi_volume_A3": 11.9, "largest_move_of_the_host_A": 0.57, "guest_Bader_charge_e": -0.84, "segregation_energy_eV": -2.13}}, {"form": "interstitial, on the plane", "such_places_per_nm2": 2.79, "r²SCAN": {"nearest_site_of_the_clean_cell_A": 1.64, "guest_to_neighbours_A": {"Ti": [1.92, 1.97, 2.14]}, "guest_Voronoi_volume_A3": 13.5, "largest_move_of_the_host_A": 1.32, "guest_Bader_charge_e": -0.83, "segregation_energy_eV": -1.84}}, {"form": "interstitial, 0.3 Å from the plane", "such_places_per_nm2": 2.79, "r²SCAN": {"nearest_site_of_the_clean_cell_A": 0.9, "guest_to_neighbours_A": {"Si": [1.73], "Ti": [1.98]}, "guest_Voronoi_volume_A3": 12.8, "largest_move_of_the_host_A": 1.03, "guest_Bader_charge_e": -0.94, "segregation_energy_eV": -1.43}}], "lowest_form": {"segregation_energy_eV": {"r²SCAN": -2.58, "PBEsol": -2.32, "RPBE": -2.38}, "agreement": "The methods agree on the sign. In r²SCAN, PBEsol and RPBE the boundary binds the guest. They span 0.26 eV, or 10% of the largest."}, "cohesion": {"method": "The cell is parted at a weak cut, though not the weakest, by 13 Å of vacuum, with a dipole correction, and relaxed. The change in the work of separation is the guest's energy on the faces less that in its lowest form at the boundary (Rice and Wang's measure), so a positive one strengthens it and a negative one embrittles it. This is ideal brittle parting, with no plasticity, and it matters only as far as the guest gathers there. r²SCAN relaxed 4 of the potential's forms on the faces.", "lab_check": "Too few measurements could be compared to pass or fail our changes to cohesion in conducting compounds. r²SCAN had the right sign for 0 of 2 guests that mechanical tests find to strengthen NiAl's boundaries, or for 2 of 2 with the guest left where the cut finds it. No other compound was checked.", "doubts": ["Some of these results are doubtful; see the notes after them."], "with_the_guest_in_its_lowest_form_on_or_just_under_either_face": {"form": "added, 0.7 Å beyond the outermost plane of a face that ends in Si, with an atom of Si pushed out of its site", "r²SCAN": {"site_without_the_guest": {"neighbours": "1 Si at a mean 2.28 Å and 4 Ti at a mean 2.76 Å"}, "guest_off_that_site_A": 2.16, "guest_to_neighbours_A": {"Ti": [1.96, 2.03]}, "largest_move_of_the_host_but_for_the_pushed_atom_A": 0.39, "guest_Bader_charge_e": -0.77, "change_in_work_function_eV": -0.06, "segregation_energy_eV": -5.39}, "change_in_work_of_separation_eV_per_guest": {"r²SCAN": -2.81, "PBEsol": -3.27, "RPBE": -3.05}, "at_this_coverage": {"r²SCAN": {"J_m2": -0.63, "percent_of_the_clean_work": -22.1}}, "agreement": "The methods agree on the sign. In r²SCAN, PBEsol and RPBE it lowers the work of this parting, which may not be the easiest. They span 0.46 eV, or 14% of the largest."}, "with_the_guest_left_where_that_cut_finds_it": {"form": "added, 0.3 Å beyond the outermost plane of a face that ends in Si", "r²SCAN": {"guest_to_neighbours_A": {"Ti": [1.93, 2.06]}, "largest_move_of_the_host_A": 1.63, "guest_Bader_charge_e": -0.76, "change_in_work_function_eV": 0.0, "segregation_energy_eV": -4.28}, "change_in_work_of_separation_eV_per_guest": {"r²SCAN": -1.71, "PBEsol": -1.92, "RPBE": -1.89}, "at_this_coverage": {"r²SCAN": {"J_m2": -0.38, "percent_of_the_clean_work": -13.5}}, "agreement": "The methods agree on the sign. In r²SCAN, PBEsol and RPBE it lowers the work of this parting, which isn't the easiest. They span 0.21 eV, or 11% of the largest."}, "notes_on_the_results": {"doubts": ["So its faces are metastable, and the value of a guest that disturbs them is unsure by up to about 0.5 eV."]}}, "structure": {"about": "The lowest form at the boundary, relaxed in r²SCAN, in Å, from the guest outwards. The boundary is normal to z.", "cell": [[9.515, 0.0, 0.0], [3.6, 7.522, 0.0], [0.0, 0.0, 28.52]], "atoms": "F 0.00 0.00 0.00; Ti 1.09 -0.36 -1.60; Ti -1.05 0.85 1.65; Ti 0.01 -1.90 1.06; Si -2.48 -1.03 0.43; Si 1.36 2.21 0.85; Si -2.23 1.44 -0.70; Si 2.49 -1.17 0.41; Si 1.33 -0.31 2.54; Si -1.23 -1.50 -2.37; Si -0.87 3.11 0.32; Si 1.13 2.01 -2.53; Ti -1.28 0.90 -3.29; Si 3.47 0.67 -0.89; Si -1.15 -1.39 3.23; Si -1.06 3.17 -2.00; Ti 3.59 0.86 1.61; Ti -3.67 -0.36 -1.67; Si 1.07 -2.53 -3.06; Ti -2.39 -3.30 -0.86; Ti 1.21 2.10 3.39; Ti 2.32 -3.38 -0.87; Si 1.15 -0.24 -4.14; Si -3.55 -0.26 2.46; Si -2.33 -3.13 1.86; Si -1.21 3.22 2.72; Si -1.14 0.92 4.20; Si 2.46 -3.23 1.85; Si 3.60 -1.56 -2.21; Si 3.58 3.21 0.26; Ti 1.22 -2.53 4.00; Ti 3.52 0.87 -3.33; Si -3.67 2.03 -2.66; Si 3.58 -1.41 3.22; Si 1.16 -0.19 5.00; Si 3.65 3.07 -2.00; Si -1.29 -1.35 -4.86; Ti -4.73 -2.05 1.08; Ti -3.54 2.10 3.41; Si -0.03 2.65 -4.69; Si -3.65 -2.48 -3.11; Si 3.56 3.23 2.71; Si -3.61 -0.23 -4.17; Ti -1.29 -3.70 -3.93; Si 3.62 0.92 4.18; Ti -3.55 -2.52 4.01; Ti -1.19 -1.32 5.75; Si 3.45 -1.33 -4.85; Si 2.26 1.58 -5.46; Si -3.59 -0.18 4.97; Si 5.72 2.10 0.90; Si -0.01 2.73 5.54; Si -1.18 -3.68 4.82; Si -2.47 1.58 -5.46; Ti -0.08 0.43 -6.25; Ti 1.11 -2.49 -5.65; Ti 3.57 -1.32 5.75; Ti -2.37 1.58 6.33; Ti 2.39 1.58 6.32; Si 1.20 -2.49 6.55; Si 0.02 0.43 7.12; Ti -3.65 -2.50 -5.66; Si 4.70 2.66 -4.76; Si 2.33 -0.72 -7.02; Si -2.44 -0.72 -7.02; Si -1.25 -3.63 -6.46; Si -0.10 2.78 -7.21; Si 4.74 2.73 5.55; Ti 4.67 0.43 -6.26; Si -3.55 -2.49 6.55; Si -0.12 -1.82 -7.78; Ti -6.04 -3.69 -3.94; Si 2.33 -0.69 7.86; Si -1.24 -3.59 7.31; Si -2.43 -0.69 7.86; Ti 2.30 1.64 -8.00; Si -5.93 -3.68 4.84; Ti -2.46 1.64 -8.00; Ti 0.00 2.78 8.08; Si 4.79 0.43 7.11; Si -0.05 0.49 -8.79; Ti -0.03 -1.83 8.68; Si 4.66 2.78 -7.23; Si -2.35 1.62 8.86; Si 2.40 1.62 8.86; Ti 2.28 -2.98 -8.58; Si -4.88 -1.82 -7.79; Ti -2.48 -2.98 -8.57; Si -6.01 -3.63 -6.47; Si -0.06 0.53 9.63; Ti 4.76 2.78 8.08; Si 2.28 -0.61 -9.50; Si -2.47 -0.61 -9.50; Si 4.71 0.49 -8.79; Si -1.24 3.41 -9.35; Ti -4.78 -1.83 8.68; Si -6.00 -3.59 7.32; Si 2.37 -2.99 9.49; Si -2.39 -2.99 9.48; Si 1.07 2.32 -10.12; Ti -0.11 -1.76 -10.32; Si 3.52 3.41 -9.36; Ti 2.37 -0.65 10.39; Ti -2.39 -0.65 10.39; Si 4.70 0.53 9.62; Si -1.24 3.42 10.19; Ti -1.27 1.13 -10.95; Ti 1.17 2.32 10.99; Si 3.52 3.42 10.19; Si -0.02 -1.85 11.24; Ti 3.49 1.14 -10.95; Ti -4.87 -1.77 -10.32; Si 1.14 0.01 -11.60; Si 2.29 -2.85 -11.11; Si -2.47 -2.85 -11.11; Ti -3.59 2.32 10.99; Si -1.24 1.15 11.79; Si 5.83 2.32 -10.12; Si -3.62 0.01 -11.60; Si 1.00 0.08 12.27; Si 3.52 1.15 11.78; Si -4.78 -1.85 11.24; Si -1.28 3.50 -11.85; Si -1.30 -1.04 -12.48; Si 2.21 -2.80 12.13; Si -2.55 -2.80 12.13; Si -3.76 0.08 12.27; Si 3.48 3.50 -11.86; Ti 1.05 2.37 -12.65; Si 3.46 -1.04 -12.48; Ti -1.20 3.48 12.71; Ti -1.24 -0.99 13.41; Ti 1.09 -2.30 -13.28; Ti 3.56 3.48 12.71; Si 1.15 2.52 13.41; Si -1.23 1.21 -13.62; Ti 3.51 -0.99 13.41; Ti -3.66 -2.30 -13.28; Si 1.20 0.12 -13.98; Ti 5.80 2.37 -12.65; Si 3.53 1.21 -13.62; Si -1.31 -3.19 -13.81; Si -3.55 0.12 -13.98; Si 5.90 2.52 13.41; Si -6.07 -3.19 -13.81"}, "run_times": ["relaxations with the learned potential PET-MAD, which propose the guest's sites, 3 runs (96 to 144 atoms): 245 to 426 s each on 16 vCPUs (AMD EPYC, Intel Xeon).", "r²SCAN relaxation, 32 runs (96 to 145 atoms): 132 to 994 s each on 8 vCPUs (AMD EPYC, Intel Xeon).", "r²SCAN single point, with a search for lower electronic states, in the DFT code, 3 runs (96 to 97 atoms): 451 to 560 s each on 8 vCPUs (AMD EPYC).", "PBEsol stresses of the perfect crystal, for its lattice, in the DFT code (6 atoms): 76 s on 16 vCPUs (AMD EPYC).", "PBEsol single point, with a search for lower electronic states, in the DFT code, 2 runs (96 to 97 atoms): 316 to 319 s each on 8 vCPUs (AMD EPYC).", "RPBE stresses of the perfect crystal, for its lattice, in the DFT code (6 atoms): 59 s on 16 vCPUs (AMD EPYC).", "RPBE single point, with a search for lower electronic states, in the DFT code, 2 runs (96 to 97 atoms): 223 to 255 s each on 8 vCPUs (AMD EPYC).", "r²SCAN single point, with a search for lower electronic states, in the DFT code, 6 runs (144 to 145 atoms): 431 to 887 s each on 16 vCPUs (AMD EPYC, Intel Xeon).", "PBEsol single point, with a search for lower electronic states, in the DFT code, 2 runs (144 to 145 atoms): 366 to 953 s each on 16 vCPUs (AMD EPYC, Intel Xeon).", "RPBE single point, with a search for lower electronic states, in the DFT code, 2 runs (144 to 145 atoms): 344 to 457 s each on 16 vCPUs (AMD EPYC, Intel Xeon).", "r²SCAN single point, with a search for lower electronic states, in the DFT code, 3 runs (144 to 145 atoms): 62 to 100 s each on one H200.", "PBEsol single point, with a search for lower electronic states, in the DFT code, 3 runs (144 to 145 atoms): 29 to 30 s each on one H200.", "RPBE single point, with a search for lower electronic states, in the DFT code, 3 runs (144 to 145 atoms): 29 to 31 s each on one H200."]}